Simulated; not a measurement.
{"formula": "Pb2CeCrO6", "space_group": "P2_1/c", "property": "band gap", "method": {"name": "HSE06, without phonons or spin–orbit coupling, but for the values that name the coupling", "program": "dft", "known_error": "In our tests on 44 magnetic insulators of 3d metals, HSE06 missed the measured gap, mostly an edge of absorption, by 0.7 eV on average, and was usually too wide."}, "notes": ["The least direct gap is taken within one spin.", "HSE06 can hold up moments and open a false gap in a compound that is really a metal, as many with one d electron or a mixed valence are.", "That is with the moments along c, and is only an estimate, since a magnet's band edges may be other states in the two methods.", "Coordinates of k are in the reciprocal axes of the conventional cell.", "The remaining notes are on the crystal's structure and ground state.", "r²SCAN+U can choose the wrong magnetic order, or give one to a crystal that really has none."], "caution": "The crystal's structure or ground state is in some doubt; see the notes after the results.", "structure": {"cell": {"a": 5.828, "b": 5.695, "c": 9.984, "beta": 122.52}, "sites": [["Pb", "4e", 0.2951, 0.039, 0.7615], ["Ce", "2a", 0, 0, 0], ["Cr", "2d", 0.5, 0, 0.5], ["O", "4e", 0.2264, 0.1915, 0.4901], ["O", "4e", 0.3088, 0.7224, 0.4924], ["O", "4e", 0.3168, 0.0173, 0.2644]], "relaxed_in": "r²SCAN+U (U = 1 eV on Ce and 1 eV on Cr)", "starting_structure": "a calculated one from the Alexandria database"}, "values": {"band_gap_eV": 1.18, "gap_type": "indirect", "valence_top_at": "zone-boundary point k = (0.5, 0.5, −0.5)", "conduction_bottom_at": "Γ", "least_direct_gap_eV": 1.31, "least_direct_gap_at": "Γ", "band_gap_with_spin_orbit_eV": 1.16, "sizes_of_the_largest_moments_within_atomic_spheres_μB": {"Cr": 1.7}}, "ground_state": {"method": "r²SCAN+U", "program": "dft", "energy_above_hull_meV_per_atom": 163, "band_gap_eV": 0.07, "band_gap_with_spin_orbit_eV": 0.05, "magnetic_order": "ferromagnetic", "kind_of_order_is_decided_in_this_method": false}, "notes_on_the_results": {"notes": ["Both edges belong to the majority spin.", "The gap with spin–orbit coupling is HSE06's, less the 0.02 eV that the coupling takes from the gap in r²SCAN+U on this structure.", "The coupling changes the ground state's gap by at most a third, and on average narrows its direct gaps by under a third of the least one, so the bands are taken not to be inverted by it.", "The remaining notes are on the crystal's structure and ground state.", "The magnetic order is undecided, since the lowest states are too close to rank with confidence.", "The gap depends on the order: in r²SCAN+U and on the same k-points, another state, with opposed spins and no net moment, has a gap of 0.41 eV."]}, "run_times": {"this_property": ["HSE06 single point with band energies, 2 runs (20 atoms, 24 k-points, spin-polarised): 7.3 min (bands at 7 k-points) and 9.1 min (bands at 5 k-points) on 16 vCPUs (Intel Xeon)."]}}